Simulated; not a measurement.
{"film": "amorphous Nb₂O₅", "guest": "Au", "method": "Plane-wave PAW DFT in our DFT code, at Γ, in fixed periodic cells with one added atom of the guest. Many starts were proposed by a learned potential, and r²SCAN found every structure here, with a cutoff of 330 eV, coarse grids and a held total spin. Energies are single points at those structures, with a free spin and the program's search for lower electronic states, in r²SCAN, r²SCAN+rVV10 and PBEsol at 570 eV, and in HSE06 and DD-PBE0 at 510 eV. (The cutoffs are smooth, and the program's warnings quote their upper ends, 10% higher.) Another method may prefer another site, spin or path than r²SCAN's. DD-PBE0 is PBE0 with 1/ε∞ of exact exchange, here 0.21. A full shell with a wide gap was tested for a magnetic state only in r²SCAN. There is no spin–orbit coupling, and no thermal or zero-point term. A cell's highest filled and lowest empty Kohn–Sham levels are given where they lie at the guest, shifted for its images, which can put them outside the gap.", "cells": "The film is modelled by 6 periodic cells, with no surface, which were chosen from 8 for a low energy and a wide gap. First the learned potential PET-MAD-S 1.6 quenched them from the melt at a median rate of about 60 K/ps, with springs to keep hot anions from pairing. r²SCAN, in an earlier build of our DFT code, then aged each by keeping whichever of over 100 local disturbances lowered it, and r²SCAN+rVV10 relaxed it to zero stress. This record uses 2 of them.", "check_against_measurements": "We found no measured energy of solution or charge level to check these against. Ten ions' bonds in silica, two silicate glasses and As₂Se₃ were a mean of 3.7% from those in X-ray absorption, and mostly too long, which missed our mark of 3%. The measured ions have compensating charges nearby, which these lack, and six are in a glass of another composition.", "known_errors": "Cells scatter by a median 0.14 eV, and in 10 trials another seed's first search moved the stablest energy by a mean of 0.15 eV (each about 6% of a typical one), and at worst by 0.65 eV. In cells four times as large, 9 energies at charge +1 moved by a mean of 0.02 eV (about 1%), 16 at +2 by 0.10 eV (2%), and 10 at higher charges by 0.25 eV (5%), and at worst by 0.53 eV. About a tenth of charged sites have a potential that is centred away from the guest, and can be further off. VASP's r²SCAN, at the same structures, differed from 21 energies of solution by a mean of 0.04 eV (1.5%). A search twice as hard found a site over 0.1 eV lower for 16 of 81 charges, and ended that much higher for 3. Real films have rarer and deeper sites, and other defects, than a few small cells do, and their density may differ.", "film_alone": {"atoms_in_a_cell": {"Nb": 30, "O": 75}, "density_g_per_cm3": 4.68, "r²SCAN_permittivity_at_Γ_as_a_median_of_three_cells": {"static": 28.26, "optical": 4.8}, "gap_at_Γ_eV": {"r²SCAN": 3.12, "r²SCAN+rVV10": 3.12, "PBEsol": 2.72, "HSE06": 4.12, "DD-PBE0": 4.53}}, "definitions": "An energy of solution is that of moving one atom from its own crystal (fcc Au, relaxed in each semilocal method on a dense mesh), or from the vacuum, to the lowest site found in a cell. Any electrons go to or from the middle of that method's gap. A real contact sets another Fermi level, and each eV higher adds the charge × 1 eV, so a negative energy needn't mean that the metal dissolves. A charge is the whole cell's, and needn't be the guest's oxidation state. Its images are corrected by Kumagai and Oba's scheme. Charges from −1 to +3 were tried. A learned potential relaxed over 100 starts in a cell, in its voids and its bonds, and at each charge r²SCAN relaxed the lowest few and some others. In cell 1 r²SCAN also started from low sites found there for Ir, Li and Rh. In cell 2 r²SCAN also started from low sites found there for W, Mo and Cu. The guest replaces no atom, so a slow reaction with the film could end lower. A charge has values only if r²SCAN leaves no loose electron, hole or spin in the film in at least half of the cells, though the film's own bonds may take up or give a pair of electrons. A level under 0 or over the gap lies in a band. Two of the film's atoms count as bonded up to 0.33 Å over their covalent radii's sum, unless both are Si, Ge, B or P and they share two or more N, O or C neighbours. A bond is listed as broken or made only if their distance also changes by over 0.5 Å, and a metal's contacts with metals, Si or Ge aren't listed.", "stablest_charge_at_mid-gap": {"r²SCAN": "+1", "r²SCAN+rVV10": "+1", "PBEsol": "+1", "HSE06": "+1", "DD-PBE0": "+1"}, "its_mean_energy_of_solution_eV": {"from_its_crystal": {"r²SCAN": 0.7, "r²SCAN+rVV10": 0.59, "PBEsol": 0.9}, "from_the_free_atom": {"r²SCAN": -2.73, "r²SCAN+rVV10": -3.23, "PBEsol": -2.84, "HSE06": -2.23, "DD-PBE0": -2.21}}, "references'_moments_μB": {"the_free_atom": 1.0}, "mean_charge_levels_over_the_valence_edge_eV": {"r²SCAN": {"+3/+1": 1.35, "+1/−1": 2.75}, "r²SCAN+rVV10": {"+3/+1": 1.35, "+1/−1": 2.74}, "PBEsol": {"+3/+1": 1.15, "+1/−1": 2.47}, "HSE06": {"+3/+1": 1.94, "+1/−1": 3.57}, "DD-PBE0": {"+3/+1": 2.13, "+1/−1": 3.72}}, "methods_agree_on": {"the_stablest_charge": true, "the_sign_from_its_crystal": true, "the_sign_from_the_free_atom": true}, "by_charge": {"−1": {"mean_from_its_crystal_eV": {"r²SCAN": 3.08, "r²SCAN+rVV10": 2.96, "PBEsol": 3.12}, "mean_from_the_free_atom_eV": {"r²SCAN": -0.35, "r²SCAN+rVV10": -0.86, "PBEsol": -0.62, "HSE06": 0.79, "DD-PBE0": 0.69}, "r²SCAN_lowest_sites": {"cell 1": {"from_its_crystal_eV": 3.31, "charge_correction_in_that_eV": 0.06, "film's_bonds_changed": "none", "neighbours_Å": "Nb 2.73, Nb 2.87", "guest's_Bader_charge_e": -0.23, "cell's_moment_μB": 0, "highest_filled_level": {"over_the_film's_valence_edge_eV": 1.87, "share_on_the_guest": 0.46}, "atoms_within_3.6_Å_of_the_guest_xyz": "Nb -1.04 0.99 -2.32; O 0.89 1.58 -2.08; O -2.30 1.44 -0.92; Nb 1.38 2.49 -0.37; O 2.80 -0.72 0.06; O 2.16 1.64 1.14; O 0.89 -2.79 0.46; O -0.26 3.03 0.44; O -1.01 -0.83 -2.83; O 1.30 -1.90 -2.31; O -3.01 -0.62 1.18; O -1.49 0.80 2.85; Nb 2.21 -2.36 -0.82; O -0.03 -1.78 2.96"}, "cell 2": {"from_its_crystal_eV": 2.84, "charge_correction_in_that_eV": 0.07, "film's_bonds_changed": {"broken": {"Nb–O": 1}}, "neighbours_Å": "O 2.58, O 2.59, Nb 2.79, Nb 2.86, Nb 2.89", "guest's_Bader_charge_e": -0.34, "cell's_moment_μB": 0, "highest_filled_level": {"over_the_film's_valence_edge_eV": 1.09, "share_on_the_guest": 0.38}, "atoms_within_3.6_Å_of_the_guest_xyz": "O -0.89 -1.48 1.92; O 1.87 -1.14 1.38; Nb -1.75 0.57 -2.09; Nb 1.27 2.14 -1.40; Nb 2.78 -0.75 -0.26; O -0.68 2.29 -1.70; O -1.75 -1.55 -1.80; O 2.62 0.71 -1.38; O -2.98 0.47 -0.44; O -0.20 0.33 -3.24; Nb 0.68 -1.73 2.82; O -0.47 -3.45 -0.20; O 1.75 3.06 0.02"}}}, "+1": {"mean_from_its_crystal_eV": {"r²SCAN": 0.7, "r²SCAN+rVV10": 0.59, "PBEsol": 0.9}, "mean_from_the_free_atom_eV": {"r²SCAN": -2.73, "r²SCAN+rVV10": -3.23, "PBEsol": -2.84, "HSE06": -2.23, "DD-PBE0": -2.21}, "r²SCAN_lowest_sites": {"cell 1": {"from_its_crystal_eV": 0.74, "charge_correction_in_that_eV": 0.01, "film's_bonds_changed": {"broken": {"Nb–O": 2}, "made": {"Nb–O": 2}}, "neighbours_Å": "O 2.00, O 2.02, Nb 3.47", "guest's_Bader_charge_e": 0.56, "cell's_moment_μB": 0, "highest_filled_level": {"over_the_film's_valence_edge_eV": 0.48, "share_on_the_guest": 0.59}, "atoms_within_3.6_Å_of_the_guest_xyz": "O 0.71 0.88 -1.65; O -0.73 -0.45 1.83; O -1.29 2.24 0.85; O -3.01 -0.13 0.63; Nb 2.53 1.59 -0.97; O 2.88 0.91 1.01; O 1.61 -2.23 1.67; O 3.06 -0.40 -0.92; Nb -1.14 1.36 2.72; O 1.61 2.85 0.36; Nb -2.35 -1.60 1.95; Nb 3.12 -1.13 1.00; O -1.59 2.49 -1.92; O 0.88 1.78 2.97; O -1.72 -3.00 0.98"}, "cell 2": {"from_its_crystal_eV": 0.66, "charge_correction_in_that_eV": 0.01, "film's_bonds_changed": "none", "neighbours_Å": "O 2.01, O 2.02", "guest's_Bader_charge_e": 0.5, "cell's_moment_μB": 0, "highest_filled_level": {"over_the_film's_valence_edge_eV": 0.4, "share_on_the_guest": 0.53}, "atoms_within_3.6_Å_of_the_guest_xyz": "O -0.24 1.83 -0.79; O 0.29 -1.69 1.07; Nb 1.73 2.11 -0.71; O -1.64 -0.15 2.36; O 2.80 0.48 -0.85; O -2.92 0.85 -0.21; O 1.20 0.50 2.87; Nb 0.12 -3.15 -0.20; O 1.85 2.35 1.11; Nb 0.06 -0.96 3.16; O 1.31 -2.55 -1.69; O -1.43 -2.92 -1.02; Nb -2.25 2.52 -0.71; Nb -3.25 -0.14 1.50"}}}, "+2": {"mean_from_its_crystal_eV": {"r²SCAN": 1.14, "r²SCAN+rVV10": 1.02, "PBEsol": 1.45}, "mean_from_the_free_atom_eV": {"r²SCAN": -2.29, "r²SCAN+rVV10": -2.8, "PBEsol": -2.29, "HSE06": -1.77, "DD-PBE0": -1.75}, "r²SCAN_lowest_sites": {"cell 1": {"from_its_crystal_eV": 0.88, "charge_correction_in_that_eV": 0.14, "film's_bonds_changed": {"broken": {"Nb–O": 1}}, "neighbours_Å": "O 2.09, O 2.13, O 2.13, O 2.30", "guest's_Bader_charge_e": 1.02, "cell's_moment_μB": 1.0, "guest's_Hirshfeld_moment_μB": 0.51, "highest_filled_level": {"over_the_film's_valence_edge_eV": 0.93, "share_on_the_guest": 0.4}, "lowest_empty_level": {"over_the_film's_valence_edge_eV": 1.92, "share_on_the_guest": 0.45}, "atoms_within_3.6_Å_of_the_guest_xyz": "O 1.01 -0.74 -1.68; O 0.60 1.84 -0.90; O -0.67 0.59 1.94; O -1.42 -1.59 0.87; O 1.80 -1.44 1.90; O -3.06 0.86 0.74; O 2.47 1.75 1.24; O -0.93 -2.66 -1.67; Nb -2.35 -0.57 2.23; O 2.96 -1.61 -0.09; Nb 3.19 -0.14 1.29; O -1.23 3.06 1.20; O 0.52 -3.46 0.47"}, "cell 2": {"from_its_crystal_eV": 1.41, "charge_correction_in_that_eV": 0.01, "film's_bonds_changed": {"made": {"Nb–O": 1}}, "neighbours_Å": "O 2.03, O 2.03, O 2.38, O 2.53", "guest's_Bader_charge_e": 0.99, "cell's_moment_μB": 1.0, "guest's_Hirshfeld_moment_μB": 0.53, "highest_filled_level": {"over_the_film's_valence_edge_eV": 0.5, "share_on_the_guest": 0.42}, "lowest_empty_level": {"over_the_film's_valence_edge_eV": 1.45, "share_on_the_guest": 0.5}, "atoms_within_3.6_Å_of_the_guest_xyz": "O -1.96 -0.38 -0.32; O 1.92 0.60 0.30; O -0.24 -2.36 -0.15; O -0.15 2.50 -0.34; O 0.20 1.26 2.64; O -1.24 0.77 -2.71; Nb -2.73 0.87 -1.57; O 2.47 -2.09 0.48; O 1.63 -1.98 -2.05; Nb 1.82 2.72 -0.45; O 0.75 -1.86 2.65; O -2.29 1.38 1.98; Nb -2.18 -2.64 -0.27; Nb 3.43 -0.50 0.90"}}}, "+3": {"mean_from_its_crystal_eV": {"r²SCAN": 1.13, "r²SCAN+rVV10": 1.02, "PBEsol": 1.31}, "mean_from_the_free_atom_eV": {"r²SCAN": -2.3, "r²SCAN+rVV10": -2.8, "PBEsol": -2.42, "HSE06": -1.99, "DD-PBE0": -1.94}, "r²SCAN_lowest_sites": {"cell 1": {"from_its_crystal_eV": 0.96, "charge_correction_in_that_eV": 0.34, "film's_bonds_changed": {"broken": {"Nb–O": 1}}, "neighbours_Å": "O 1.99, O 1.99, O 2.04, O 2.06", "guest's_Bader_charge_e": 1.28, "cell's_moment_μB": 0, "highest_filled_level": {"over_the_film's_valence_edge_eV": -0.18, "share_on_the_guest": 0.14}, "lowest_empty_level": {"over_the_film's_valence_edge_eV": 1.88, "share_on_the_guest": 0.34}, "atoms_within_3.6_Å_of_the_guest_xyz": "O 0.71 1.69 -0.77; O 0.93 -0.78 -1.58; O -0.54 0.63 1.86; O -1.18 -1.50 0.79; O 1.96 -1.46 1.98; O -2.94 0.89 0.77; Nb -2.20 -0.57 2.27; O -0.88 -2.75 -1.66; O 2.59 1.75 1.33; O 3.06 -1.59 -0.04; O -1.09 3.09 1.24; Nb -0.08 2.53 -2.44; O 0.64 -3.47 0.52"}, "cell 2": {"from_its_crystal_eV": 1.3, "charge_correction_in_that_eV": 0.22, "film's_bonds_changed": {"made": {"Nb–O": 1}}, "neighbours_Å": "O 1.97, O 1.98, O 2.01, O 2.06", "guest's_Bader_charge_e": 1.26, "cell's_moment_μB": 0, "lowest_empty_level": {"over_the_film's_valence_edge_eV": 2.17, "share_on_the_guest": 0.32}, "atoms_within_3.6_Å_of_the_guest_xyz": "O -0.40 -0.09 -1.93; O 0.33 1.93 -0.27; O 0.34 0.39 1.94; O -0.20 -2.04 -0.22; O -2.85 0.52 -0.84; O 2.01 1.11 -2.06; Nb 0.14 2.60 1.67; O 2.89 -0.26 1.20; Nb 0.05 -2.19 -2.31; O 0.79 -2.27 2.27; O -1.77 2.41 1.53; Nb 1.82 -0.69 2.75; O 2.15 2.32 1.33; Nb 2.48 2.32 -0.66; O 1.86 -2.24 -2.11; Nb 0.56 1.25 -3.33"}}}}, "charges_with_no_value": {"0": "In r²SCAN an electron lies in the film, away from the guest, in most or all of the cells."}, "notes_on_the_results": {"doubts": ["At charge +1 in cell 2, a site that was lower only by the film's own settling was passed over.", "At charge +2 in cell 2, a site that was lower only by the film's own settling was passed over."]}, "run_times": ["the guest's starting places, by geometry alone, 2 runs: 5 to 6 s each on 4 vCPUs (AMD EPYC 9755).", "relaxations with a learned potential, and not DFT, 20 runs (106 atoms): 5 to 17 s each on one shared H100.", "relaxations at each charge, in r²SCAN at the searches' cutoff, in our DFT code, 2 runs (106 atoms): 108 to 112 s each on one H100.", "relaxations at each charge, in r²SCAN at the searches' cutoff, in our DFT code, 11 runs (106 atoms): 242 to 884 s each on 4 vCPUs (AMD EPYC 9755).", "single points in r²SCAN, then r²SCAN+rVV10, then PBEsol, with the search for lower states, in our DFT code, 10 runs (105 to 106 atoms): 90 to 257 s each on 8 vCPUs (AMD EPYC, AMD EPYC 9755, Intel Xeon).", "single points in HSE06, then DD-PBE0, with the search for lower states, in our DFT code, 2 runs (105 atoms): 14 to 19 s each on one H200.", "relaxations of the film with the guest taken out, in r²SCAN at the searches' cutoff, in our DFT code, 7 runs (105 atoms): 184 to 692 s each on 4 vCPUs (AMD EPYC 9755).", "single points in r²SCAN, with the search for lower states, in our DFT code, 5 runs (105 atoms): 72 to 203 s each on 8 vCPUs (AMD EPYC 9755).", "single points in HSE06, then DD-PBE0, with the search for lower states, in our DFT code, 8 runs (106 atoms): 15 to 52 s each on one H100.", "the free atom in r²SCAN, in our DFT code (1 atoms): 26 s on 8 vCPUs (AMD EPYC).", "the free atom in r²SCAN+rVV10, in our DFT code (1 atoms): 33 s on 8 vCPUs (AMD EPYC).", "the free atom in PBEsol, in our DFT code (1 atoms): 16 s on 8 vCPUs (AMD EPYC).", "the free atom in HSE06, in our DFT code (1 atoms): 22 s on 8 vCPUs (AMD EPYC).", "the free atom in DD-PBE0, in our DFT code (1 atoms): 34 s on 8 vCPUs (AMD EPYC 9755).", "the guest's own crystal, relaxed in r²SCAN, in our DFT code (1 atoms): 10 s on 8 vCPUs (AMD EPYC).", "the guest's own crystal, relaxed in r²SCAN+rVV10, in our DFT code (1 atoms): 11 s on 8 vCPUs (AMD EPYC).", "the guest's own crystal, relaxed in PBEsol, in our DFT code (1 atoms): 8 s on 8 vCPUs (AMD EPYC)."]}